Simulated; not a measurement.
{"formula": "Cu2Cl3", "space_group": "Cc", "property": "orbital make-up of the electronic states", "method": {"name": "r²SCAN+U (U = 3 eV on Cu), with Löwdin's projections of the states", "program": "our DFT code", "known_error": "In our tests on eleven compounds of Cr to Ni, VASP's U, which acts on other orbitals than our DFT code's, gave the d states 1 to 9 points more of the valence edge, in one made the lowest empty state another band's, and moved the d states' centre up by up to 0.4 eV and the anion's p down by up to 0.6 in the five where those were compared, while another choice of orbitals often changes a share by 10 to 60% of itself."}, "notes": ["Our DFT code projects the states on free atoms' orbitals, made orthogonal by Löwdin's method, and our own script averages over energy, so counts and shares are approximate.", "A shell's centre is the mean energy of the middle 80% of its filled states, over all its element's atoms, and its marks are the means around their 10% and 90% points. Its count includes its share of the bonds, so a formally empty shell has one too.", "Energies are from the valence-band top, and states are counted down to −12 eV, or −17 for Cl 3p. A shell may have gaps between its marks, so its centre is a mean and needn't be a level. Weight in a distant band can pull a mark far out, and the centre too.", "The U lowers the filled states of the shell that it acts on and raises the empty ones, so these figures depend on its size.", "The shares of the highest filled and the lowest empty state are means over any states that are degenerate with them. Those within 0.3 eV can differ, since a flatter band nearby can outweigh that state.", "The rest of the states lies in shells that aren't named, such as most elements' outer s, or in no orbital, as between the atoms. Most metals' empty p shells aren't projected on, so their neighbours' counts and shares take in part of that weight.", "The remaining notes are on the crystal's structure and ground state.", "In our tests on five chlorides and bromides, the gap in r²SCAN with a U was up to 1.5 eV too narrow.", "r²SCAN+U can choose the wrong magnetic order, or give one to a crystal that really has none."], "caution": "The crystal's structure or ground state is in some doubt; see the notes after the results.", "values": {"filled_shells": {"Cu 3d": {"electrons_per_atom": 9.6, "centre_eV": -2.63, "lower_mark_eV": -4.4, "upper_mark_eV": -1.0}, "Cl 3p": {"electrons_per_atom": 5.5, "centre_eV": -3.1, "lower_mark_eV": -4.9, "upper_mark_eV": -0.9}}, "shares_within_0.3_eV_of_the_valence_band_top_percent": {"Cu 3d": 60, "Cl 3p": 38, "the rest": 3}, "shares_within_0.3_eV_of_the_conduction_band_bottom_percent": {"Cu 3d": 61, "Cl 3p": 36, "the rest": 3}, "shares_of_the_highest_filled_state_percent": {"Cl 3p": 49, "Cu 3d": 49, "the rest": 2}, "shares_of_the_lowest_empty_state_percent": {"Cu 3d": 64, "Cl 3p": 32, "the rest": 3}, "other_spins_edge_below_the_valence_band_top_eV": 0.37, "other_spins_edge_above_the_conduction_band_bottom_eV": 3.45, "top_and_bottom_have_opposite_spins": false}, "structure": {"cell": {"a": 6.285, "b": 11.275, "c": 6.438, "beta": 107.21}, "sites": [["Cu", "4a", 0, 0.0705, 0], ["Cu", "4a", 0.0592, 0.2761, 0.5045], ["Cl", "4a", 0.1536, 0.0848, 0.3637], ["Cl", "4a", 0.1503, 0.4139, 0.3057], ["Cl", "4a", 0.1755, 0.2383, 0.8656]], "relaxed_in": "r²SCAN+U (U = 3 eV on Cu)", "starting_structure": "a calculated one from the Alexandria database"}, "ground_state": {"method": "r²SCAN+U", "program": "our DFT code", "energy_above_hull_meV_per_atom": 50, "magnetic_order": "ferromagnetic"}, "notes_on_the_results": {"notes": ["The remaining notes are on the crystal's structure and ground state.", "The crystal's relaxation moved far from the starting structure.", "Another structure of this formula, one built by analogy with a form of Ag₂Cl₃, in space group P-1, lies 44 meV per atom below the crystal.", "The electrons with a U may settle in several states, and this is the lowest that a search found in this cell."]}, "run_times": {"this_property": ["Our DFT code, r²SCAN+U single point with density of states (10 atoms, 180 k-points, 1,089-point k-mesh for the density of states, spin-polarised): 3.0 min on 16 vCPUs (Intel Xeon)."]}}